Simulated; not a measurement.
{"formula": "C14H14CdO8", "space_group": "P-1", "property": "orbital make-up of the electronic states", "method": {"name": "r²SCAN+rVV10, with Löwdin's projections of the states", "program": "our DFT code", "known_error": "In our tests on 61 crystals, our DFT code and VASP agreed within 0.05 eV on a centre and 1 point on a share nine times in ten, but another choice of orbitals often changes a share by 10 to 60% of itself, and typically moves a centre by 0.1 eV, or by 0.3 for an early metal's d and 0.7 for a metal's p."}, "notes": ["Our DFT code projects the states on free atoms' orbitals, made orthogonal by Löwdin's method, and our own script averages over energy, so counts and shares are approximate.", "A shell's centre is the mean energy of the middle 80% of its filled states, over all its element's atoms, and its marks are the means around their 10% and 90% points. Its count includes its share of the bonds, so a formally empty shell has one too.", "What a shell has below the lowest energy that is counted, as in the 2s bands of N, O and F, is left out, so its count can be short.", "In our tests against measurement (in arXiv:1505.05245 and arXiv:2007.11150), r²SCAN put the d states of Zn and Cd 1.6 to 3.2 eV too high.", "Energies are from the valence-band top, and states are counted down to −12 eV, or −17 for Cd 4d. A shell may have gaps between its marks, so its centre is a mean and needn't be a level. Weight in a distant band can pull a mark far out, and the centre too.", "The shares of the highest filled and the lowest empty state are means over any states that are degenerate with them. Those within 0.3 eV can differ, since a flatter band nearby can outweigh that state.", "The rest of the states lies in shells that aren't named, such as most elements' outer s, or in no orbital, as between the atoms. Most metals' empty p shells aren't projected on, so their neighbours' counts and shares take in part of that weight.", "The remaining notes are on the crystal's structure and ground state.", "The gap in r²SCAN+rVV10 is typically 20 to 30% too narrow, by our tests."], "structure": {"cell": {"a": 6.884, "b": 8.092, "c": 12.956, "alpha": 90.99, "beta": 83.46, "gamma": 71}, "sites": [["Cd", "2i", 0.1218, 0.2712, 0.0175], ["H", "2i", 0.0569, 0.8345, 0.4541], ["H", "2i", 0.0811, 0.6733, 0.6142], ["H", "2i", 0.077, 0.4704, 0.2483], ["H", "2i", 0.1457, -0.0034, 0.8699], ["H", "2i", 0.136, 0.0419, 0.6929], ["H", "2i", 0.2107, -0.0008, 0.3385], ["H", "2i", 0.3088, 0.6737, 0.0585], ["H", "2i", 0.3827, -0.0317, 0.8863], ["H", "2i", 0.2618, 0.6692, 0.7817], ["H", "2i", 0.2215, 0.8387, 0.9964], ["H", "2i", 0.3102, 0.4688, 0.7091], ["H", "2i", 0.3062, 0.8151, 0.2468], ["H", "2i", 0.3713, 0.7706, 0.4276], ["H", "2i", 0.3842, 0.6315, 0.5936], ["C", "2i", 0.0703, 0.3382, 0.3903], ["C", "2i", 0.0931, 0.1789, 0.5523], ["C", "2i", 0.1565, 0.4167, 0.3139], ["C", "2i", 0.1762, 0.266, 0.4746], ["C", "2i", 0.1983, 0.1107, 0.6336], ["C", "2i", 0.232, 0.0642, 0.1806], ["C", "2i", 0.2884, 0.4449, 0.8703], ["C", "2i", 0.3122, 0.9459, 0.266], ["C", "2i", 0.3523, 0.5294, 0.7758], ["C", "2i", 0.3574, 0.4241, 0.3182], ["C", "2i", 0.3751, 0.2806, 0.481], ["C", "2i", 0.3938, 0.129, 0.6409], ["C", "2i", 0.4638, 0.3602, 0.4008], ["C", "2i", 0.4805, 0.2129, 0.5666], ["O", "2i", 0.0442, 0.1019, 0.1687], ["O", "2i", 0.093, 0.4719, 0.8891], ["O", "2i", 0.1838, 0.7451, 0.0316], ["O", "2i", 0.2372, 0.0087, 0.9196], ["O", "2i", 0.3545, 0.1222, 0.1239], ["O", "2i", 0.4143, 0.3491, 0.9235], ["O", "2i", 0.4326, 0.4973, 0.2353], ["O", "2i", 0.4827, 0.0587, 0.7254]], "relaxed_in": "r²SCAN+rVV10", "starting_structure": "a measured one from the Crystallography Open Database"}, "values": {"filled_shells": {"Cd 4d": {"electrons_per_atom": 10.0, "centre_eV": -7.2, "lower_mark_eV": -8.1, "upper_mark_eV": -5.3}, "H 1s": {"electrons_per_atom": 0.6, "centre_eV": -6.48, "lower_mark_eV": -9.6, "upper_mark_eV": -3.2}, "C 2p": {"electrons_per_atom": 2.6, "centre_eV": -5.41, "lower_mark_eV": -9.6, "upper_mark_eV": -1.3}, "O 2p": {"electrons_per_atom": 4.7, "centre_eV": -4.58, "lower_mark_eV": -8.7, "upper_mark_eV": -1.8}}, "shares_within_0.3_eV_of_the_valence_band_top_percent": {"C 2p": 84, "O 2p": 14, "H 1s": 1, "the rest": 1}, "shares_within_0.3_eV_of_the_conduction_band_bottom_percent": {"C 2p": 91, "O 2p": 4, "H 1s": 1, "the rest": 4}, "shares_of_the_highest_filled_state_percent": {"C 2p": 86, "O 2p": 12, "H 1s": 1, "the rest": 1}, "shares_of_the_lowest_empty_state_percent": {"C 2p": 91, "O 2p": 4, "the rest": 5}}, "ground_state": {"method": "r²SCAN+rVV10", "program": "our DFT code", "energy_above_hull_meV_per_atom": 173, "magnetic_order": "none"}, "run_times": {"this_property": ["Our DFT code, r²SCAN+rVV10 single point with density of states (74 atoms, 48 k-points, 360-point k-mesh for the density of states): 4.8 min on 16 vCPUs (AMD EPYC)."]}}